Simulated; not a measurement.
{"formula": "Ba4As2O", "space_group": "I4/mmm", "property": "phonon spectrum", "method": {"name": "harmonic phonons by finite displacements in r²SCAN+rVV10", "program": "Our DFT code for the forces and phonopy 4.13 for the interpolation, with our own scripts for the force constants and sums", "known_error": "In our tests of r²SCAN, 11 of 136 crystals with a measured structure had an imaginary mode, and in 7 crystals whose lowest mode was at 20i to 73i cm⁻¹, VASP's lay within 9 cm⁻¹ of it."}, "notes": ["The force constants are from frozen waves at 10 distinct wavevectors, on a superlattice that is at least 14 Å across.", "The LO–TO splitting is from Born charges and ε∞ found by perturbation theory in our DFT code with r²SCAN.", "The optical frequencies at Γ are without the shift of the longitudinal modes.", "The zone's boundary is listed only where a wave doubles the cell.", "The dispersion's lines are in the reciprocal axes of the conventional cell, and run from Γ up to the wave that doubles the primitive cell. A point with * is interpolated, which is least sure for the lowest branches, and can make a real mode imaginary. At ζ = 0 the longitudinal modes have their shift for that direction.", "A negative frequency is an imaginary one.", "Wavevectors q are in the reciprocal axes of the conventional cell."], "caution": "Some of these results are doubtful; see the notes after them.", "values": {"has_imaginary_modes": true, "most_imaginary_frequency_cm-1": -94, "most_imaginary_at": "Γ", "highest_frequency_cm-1": 404, "optical_frequencies_at_gamma_cm-1": [-94, 30, 30, 38, 61, 61, 76, 76, 81, 81, 97, 103, 103, 113, 147, 147, 258, 258], "highest_longitudinal_frequency_at_gamma_cm-1": 301, "frequencies_at_zone_boundary_cm-1": {"q = (1/2, 0, 1/2)": [-73, 31, 41, 47, 48, 58, 63, 64, 85, 87, 89, 98, 100, 104, 111, 114, 129, 150, 160, 276, 400], "q = (0, 0, 1)": [-53, 26, 26, 34, 34, 38, 54, 54, 70, 71, 78, 78, 78, 78, 104, 104, 104, 174, 179, 258, 258], "q = (1/2, 1/2, 0)": [-23, 8, 31, 40, 47, 69, 71, 77, 85, 86, 88, 96, 97, 98, 104, 114, 133, 150, 183, 402, 403]}, "dispersion_cm-1": {"(ζ, 0, 0)": {"ζ = 0": [-94, 0, 0, 0, 30, 39, 39, 61, 61, 76, 81, 81, 97, 100, 103, 113, 133, 147, 147, 258, 301], "ζ = 1/4*": [-88, 25, 31, 37, 43, 46, 58, 61, 67, 82, 84, 89, 96, 103, 111, 130, 134, 145, 146, 270, 356], "ζ = 1/2": [-74, 31, 41, 48, 50, 54, 58, 77, 79, 85, 87, 98, 99, 105, 109, 115, 134, 148, 160, 276, 400], "ζ = 3/4*": [-76, 23, 38, 42, 49, 52, 53, 58, 80, 82, 84, 84, 96, 100, 104, 105, 130, 156, 162, 270, 346], "ζ = 1": [-53, 26, 26, 34, 34, 38, 54, 54, 70, 71, 78, 78, 78, 78, 104, 104, 104, 174, 179, 258, 258]}, "(ζ, ζ, 0)": {"ζ = 0": [-94, 0, 0, 0, 30, 39, 39, 61, 61, 76, 81, 81, 97, 100, 103, 113, 133, 147, 147, 258, 301], "ζ = 1/8*": [-90, 23, 26, 32, 37, 37, 53, 58, 67, 78, 82, 90, 92, 109, 111, 116, 133, 145, 146, 282, 322], "ζ = 1/4": [-70, 33, 34, 35, 40, 53, 56, 76, 79, 85, 87, 87, 98, 107, 108, 125, 139, 147, 151, 338, 364], "ζ = 3/8*": [-24, 22, 25, 32, 41, 63, 72, 77, 83, 88, 91, 93, 99, 100, 101, 118, 135, 149, 174, 385, 394], "ζ = 1/2": [-23, 8, 31, 40, 47, 69, 71, 77, 85, 86, 88, 96, 97, 98, 104, 114, 133, 150, 183, 402, 403]}, "(0, 0, ζ)": {"ζ = 0": [0, 0, 0, 30, 30, 39, 40, 61, 61, 76, 76, 81, 81, 97, 103, 103, 142, 147, 180, 258, 258], "ζ = 1/4*": [9, 9, 19, 31, 31, 33, 39, 60, 60, 76, 76, 80, 80, 97, 103, 103, 129, 157, 180, 258, 258], "ζ = 1/2": [-20, 18, 18, 32, 32, 37, 38, 58, 58, 76, 76, 80, 80, 94, 103, 103, 115, 166, 179, 258, 258], "ζ = 3/4*": [-45, 24, 24, 34, 34, 38, 55, 55, 55, 77, 77, 79, 79, 85, 103, 103, 106, 171, 179, 258, 258], "ζ = 1": [-53, 26, 26, 34, 34, 38, 54, 54, 70, 71, 78, 78, 78, 78, 104, 104, 104, 174, 179, 258, 258]}}, "density_of_states": {"bin_width_cm-1": 25, "percent_of_modes": [3, 16, 14, 23, 15, 7, 7, 0, 0, 0, 1, 2, 1, 1, 1, 3, 1], "percent_imaginary": 4.8}, "mean_frequency_cm-1": null, "zero_point_energy_meV_per_atom": null, "vibrational_entropy_J_per_K_mol_atoms": null, "isochoric_heat_capacity_J_per_K_mol_atoms": null}, "structure": {"cell": {"a": 5.135, "c": 17.232}, "sites": [["Ba", "4c", 0, 0.5, 0], ["Ba", "4e", 0, 0, 0.1751], ["As", "4e", 0, 0, 0.3641], ["O", "2a", 0, 0, 0]], "relaxed_in": "r²SCAN+rVV10", "starting_structure": "a calculated one from the Materials Project"}, "ground_state": {"method": "r²SCAN+rVV10", "program": "our DFT code", "energy_above_hull_meV_per_atom": 0, "magnetic_order": "none"}, "notes_on_the_results": {"notes": ["There are imaginary modes at 10 of the 10 wavevectors that were calculated. The lowest calculated mode is 94i cm⁻¹ at Γ. It has 79% of its kinetic energy on O and 18% on Ba, and moves the atoms mostly along c. O moves furthest. So the crystal would distort at 0 K, unless zero-point motion prevents it. Heat can make such a structure stable, which harmonic phonons can't show.", "The sums over the modes don't count as values, since they need every mode to be real. With every imaginary mode, which is 4.8% of all, taken as a real one of the same size, the sums over the zone give a mean frequency of 108 cm⁻¹, a zero-point energy of 20.1 meV per atom, and at 298 K an entropy of 47.7 and a heat capacity of 24.1 J/(K·mol of atoms). The lowest gap in the spectrum runs from 183 to 258 cm⁻¹.", "The remaining notes are on the crystal's structure and ground state.", "At its size, the gap in r²SCAN+rVV10 is typically 20 to 40% too narrow, by our tests, and can be under half the real one."]}, "run_times": {"this_property": ["Our DFT code, r²SCAN+rVV10 single point (7 atoms, 256 k-points): 16 s on 4 vCPUs (AMD EPYC).", "Our DFT code, r²SCAN+rVV10 single point, 12 runs: from 17 s (7 atoms, 256 k-points) to 30 s (14 atoms, 128 k-points) on 16 vCPUs (AMD EPYC), summing to 4.3 min.", "Our DFT code, r²SCAN+rVV10 single point, 36 runs: from 18 s (14 atoms, 128 k-points) to 54 s (28 atoms, 64 k-points) on 16 vCPUs (AMD EPYC), summing to 23 min.", "Our DFT code, r²SCAN DFPT permittivity and Born charges with their ground state (7 atoms, 100 k-points, 11×11×11 k-mesh for the density and further k-points of its own for the field's response): 51 s on 16 vCPUs (AMD EPYC).", "phonopy, phonon spectrum and thermal properties from given force constants (7 atoms): 2 s on 4 vCPUs (AMD EPYC).", "phonopy, phonon density of states from given force constants (7 atoms): 2 s on 4 vCPUs (AMD EPYC).", "phonopy, phonon dispersion from given force constants (7 atoms): 2 s on 4 vCPUs (AMD EPYC).", "Together these used 7.5 vCPU-hours."]}}